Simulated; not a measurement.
{"formula": "Sc2TeO6", "space_group": "P4_2/mnm", "property": "point defect", "of": {"defect": "interstitial H"}, "method": {"name": "HSE06 supercell at one k-point, with the atoms held where r²SCAN left them after a search in PBEsol, and corrected for its size", "program": "VASP 6.6.1, with our DFT code for the band gap and the permittivities, and pydefect 0.10.1 for the correction"}, "notes": ["Charges from +1 to −1 were calculated, in a supercell of 72 atoms whose images lie 9.5 Å apart. There, at one mean-value k-point, away from Γ, VASP relaxed twelve defect structures with PBEsol, and then, with r²SCAN, the best at each charge that the defect held. A relaxation stops, often at its first step in the second functional, once it is predicted to gain under 4 meV more in the first or 8 meV in the second, and that gain is counted. One that runs out of steps may have up to 50 meV left. The size correction (after Kumagai and Oba) uses a static permittivity of 14.7 to 15.6 by axis.", "VASP then ran HSE06 on three of the defect's structures and on the perfect cell, with the atoms held. Those are the states that were stable in r²SCAN or might become so, and the hybrid hasn't tested any other charge. The valence-band top is the perfect cell's highest level, moved by r²SCAN's step from its k-point to the true top, and the gap of 4.3 eV is HSE06's by our DFT code. These values leave out spin–orbit coupling, which hardly changes the ground state's gap.", "Only its likeliest places were calculated, so a lower one may have been missed. Only the nearest neighbours are listed, so longer bonds may be left out.", "The remaining notes are on the crystal's structure and ground state.", "The gap in r²SCAN is typically 20 to 30% too narrow, by our tests."], "caution": "Some of these results are doubtful; see the notes after them.", "structure": {"cell": {"a": 4.739, "c": 9.46}, "sites": [["Sc", "4e", 0, 0, 0.3351], ["Te", "2a", 0, 0, 0], ["O", "4f", 0.2889, 0.2889, 0], ["O", "8j", 0.3117, 0.3117, 0.3463]], "relaxed_in": "r²SCAN", "starting_structure": "a calculated one from the Alexandria database"}, "values": {"host_band_gap_eV": 4.35, "stable_charges": [1, -1], "transition_levels": [{"charges": "+1/-1", "above_valence_band_eV": 3.04, "below_conduction_band_eV": 1.31}]}, "ground_state": {"method": "r²SCAN", "program": "our DFT code", "energy_above_hull_meV_per_atom": 11, "magnetic_order": "none"}, "notes_on_the_results": {"notes": ["As the Fermi level rises through the gap, the defect's charge goes from +1 to −1. (+1/−1) lies 3.04 eV above the valence-band top and 1.31 eV below the conduction-band bottom. It takes more than one electron at once (negative U), and there the charge 0 lies 0.36 eV higher.", "Counting from the valence-band top, the study from r²SCAN's energies, in the same gap, has (+1/−1) at 3.05 eV.", "At a charge of +1, it has 1 O at 1.01 Å. At a charge of −1, it has 1 O at 0.98 Å.", "HSE06 often makes so wide a gap too narrow, by a few tenths of an eV or, in the widest, by over 2 eV, so levels may lie further from one edge or both than is given, and one just inside the true gap may be missed.", "The remaining notes are on the crystal's structure and ground state.", "The crystal lies 11 meV per atom above another structure of this formula, one from the Materials Project in space group P321."], "on_the_method": {"known_error": "This sort of defect wasn't checked systematically, but donors' levels deeper than 0.1 eV were 0.3 eV from measured ones on average, and anion vacancies' 0.5 eV."}}, "run_times": {"this_property": ["Our DFT code, r²SCAN single point (18 atoms, 75 k-points): 12 s on 4 vCPUs (Intel Xeon).", "Our DFT code, HSE06 single point with band energies (18 atoms, 32 k-points, bands at 1 k-point): 21 s on 16 vCPUs (AMD EPYC).", "Our DFT code, r²SCAN single point with band energies (18 atoms, 108 k-points, bands at 4 k-points): 21 s on 4 vCPUs (Intel Xeon).", "Our DFT code, r²SCAN DFPT Γ-point phonons, permittivity and Born charges with their ground state (18 atoms, 75 k-points, further k-points of its own for the field's response): 21 s on 16 vCPUs (AMD EPYC).", "pydefect, finite-size charge corrections, 14 runs: 1 to 3 s each on 4 vCPUs (AMD EPYC), summing to 29 s.", "Its runs, timed or not, include those on the perfect crystal, and the semilocal search for the defect's structures."]}}